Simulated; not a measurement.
{"formula": "BaRuCl6", "space_group": "C2/c", "property": "refractive index and optical absorption", "method": {"name": "r²SCAN+rVV10 by independent particles, moved to HSE06's gap, without excitons, local fields, phonons or spin–orbit coupling", "program": "dft", "known_error": "We have no test on magnets, and in our tests on 54 other crystals with direct gaps over 1.2 eV, it missed the refractive index measured below the gap by 3% on average."}, "notes": ["The onsets share the error of HSE06's gap. In our one test on a magnet of a 4d or 5d metal HSE06's gap was about 2 eV wider than the measured one, and in 44 magnetic insulators of 3d metals it missed by 0.7 eV on average.", "The remaining notes are on the crystal's structure and ground state.", "Without a U, the gap in r²SCAN+rVV10 of a compound with moments on an open d shell can be several times too narrow.", "r²SCAN+rVV10 can choose the wrong magnetic order, or give one to a crystal that really has none."], "caution": "Some of these results are doubtful; see the notes after them.", "structure": {"cell": {"a": 9.469, "b": 8.425, "c": 10.656, "beta": 93.96}, "sites": [["Ba", "4e", 0, 0.5174, 0.25], ["Ru", "4c", 0.25, 0.25, 0], ["Cl", "8f", 0.0246, 0.1795, 0.9282], ["Cl", "8f", 0.186, 0.4802, 0.5075], ["Cl", "8f", 0.1932, 0.2096, 0.2102]], "relaxed_in": "r²SCAN+rVV10", "starting_structure": "a calculated one from the Alexandria database"}, "values": {"refractive_index_at_long_wavelengths": 2.05, "electronic_permittivity": 4.2, "refractive_index_at_589_nm": 2.23, "refractive_index_at_589_nm_by_polarisation": {"at 16° from c": 2.15, "along b": 2.18, "at 20° from a": 2.34}, "birefringence_at_long_wavelengths": 0.144, "birefringence_at_589_nm": 0.188, "abbe_number": null, "onset_of_direct_absorption_at_1_per_μm_eV": 2.01, "onset_above_band_gap_eV": 0.06, "onset_of_direct_absorption_at_10_per_μm_eV": 2.89, "direct_absorption_at_589_nm_per_μm": 2.7, "efficiency_of_an_ideal_solar_cell_0.5_μm_thick_by_direct_absorption_percent": 15.0}, "ground_state": {"method": "r²SCAN+rVV10", "program": "dft", "energy_above_hull_meV_per_atom": 0, "magnetic_order": "antiferromagnetic"}, "notes_on_the_results": {"notes": ["Every transition is moved up by 1.38 eV, which makes the least direct gap 1.95 eV, as in HSE06. That is also its band gap.", "The transition across r²SCAN+rVV10's least direct gap is forbidden or nearly so: its Kane energy 2|p|²/m is under 0.01 eV. No transition at that point up to 3.0 eV higher has a mean Kane energy of 1 eV.", "Some polarisation reaches 1 per μm at 1.98 eV, but from 2.29 to 2.61 eV none does, and only at 2.66 eV do they all. The first polarisation lies perpendicular to the ab plane and the last at 11° from c, 14° apart. In between, the strongest absorption falls back to 0.00 per μm, at 2.40 eV.", "Up to 9 eV, the mean ε₂, smoothed by 0.1 eV, has 5 peaks, of which the lowest in energy and the most prominent are 0.38 at 2.1 eV, 3.1 at 3.7 eV, 4.1 at 5.5 eV and 4.2 at 7.3 eV.", "Light of 589 nm lies above the direct gap, so the index there is the real part of a complex one, which we haven't tested and which can change fast with the wavelength. The mean index rises by 0.1401 from 656 to 486 nm, for an Abbe number of 8.7, which doesn't count, since the crystal absorbs at or near those wavelengths.", "Sunlight (AM1.5G) offers 15.7 mA/cm² above the band gap of 1.95 eV, of which a film 500 nm thick on a mirror, with no reflection at its front, absorbs 9.9. With only the radiative loss of a perfect absorber with that gap, a film's efficiency would be 15.0%. That is as uncertain as the absorption near the edge.", "The shift exceeds the gap that it corrects, so the strength of the absorption near the edge is uncertain. Where that absorption is strong, the index is uncertain too, even at long wavelengths. In a magnet one shift for all transitions is crude, and those within an ion's own shell, which colour many such crystals, are missing.", "A weaker band lies below the main absorption, and the onset at 1 per μm may be either's.", "The remaining notes are on the crystal's structure and ground state.", "The ground state leaves out spin–orbit coupling, which is strong on Ru, and can change or remove the moments, and with them the order and any gap."]}, "run_times": {"this_property": ["HSE06 single point with band energies (32 atoms, 12 k-points, bands at 7 k-points, spin-polarised): 2.0 min on 32 vCPUs (Intel Xeon).", "r²SCAN+rVV10 single point with independent-particle optics (32 atoms, 48 k-points, 24-point k-mesh for the optics, 328 bands, k·p interpolation between the k-points, spin-polarised): 5.8 min on 16 vCPUs (Intel Xeon).", "r²SCAN+rVV10 single point with independent-particle optics (32 atoms, 48 k-points, 1 k-point for the optics, 88 empty bands, spin-polarised): 1.9 min on 16 vCPUs (Intel Xeon).", "Together these used 3.1 vCPU-hours."]}}